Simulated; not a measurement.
{"property": "core-level binding energies and their shifts (XPS)", "surface": "hydroxylated bixbyite In₂O₃(111), with 3.4 bridging OH per nm²", "species": "What this step leaves on the surface.", "step": "Co-reactant's ligand exchange, on hydroxylated bixbyite In₂O₃(111), with 3.4 bridging OH per nm²: first InMe₃ binds at O–H and loses Me as CH₄; then the grafted group loses Me as CH₄ to another O–H; and in this step H₂O replaces the grafted group's Me with OH, releasing CH₄", "equation": "(O)₂InMe* + H₂O → (O)₂In(OH)* + CH₄", "notation": "A star marks what is bound to the surface. The atoms before a grafted atom count the surface's hydrogens that its ligands have taken, and it may be bonded to more. Me is methyl.", "molecules": ["InMe₃, trimethylindium (TMIn)", "H₂O, water", "CH₄, methane"], "structure_from": "r²SCAN+rVV10 in our DFT code relaxed it, after a search with a learned potential. In that functional the step's energy is -0.26 eV, where a negative one is downhill. That doesn't show that the step occurs, and the product may have lower forms.", "series": ["Core levels after a step on several surfaces: first InMe₃ binds at X–H and loses Me as CH₄; then the grafted group loses Me as CH₄ to another X–H; and in this step H₂O replaces the grafted group's Me with OH, releasing CH₄, changing the surface", "Core levels after a step on hydroxylated bixbyite In₂O₃(111), with 3.4 bridging OH per nm²: H₂O replaces one Me of grafted InMe₃, changing the number of ligands lost to the surface before"], "slab": "The slab was cut from the bulk crystal, with 3 trilayers, of which the lowest is held. Water was split on it, at places that were sought with the learned potential PET-MAD and ranked in r²SCAN+rVV10. Its back has the same ending, which is held too. Here its cell has 79 O, 49 In and 11 H in all, on 1.78 nm², which makes 0.56 of the added species per nm².", "definition": "A binding energy is the energy that takes one electron out of that atom's core shell, with the other electrons relaxed and the nuclei held, as in the main line of an X-ray photoelectron spectrum (XPS). It counts from the clean face's vacuum level, with the substrate's own lines held where they are on the clean face, as spectra are aligned in practice. A measured spectrum counts from the sample's Fermi level, and so lies several eV lower, so it's the distances between the lines here, the substrate's included, that compare with one. A shift is this line less the other, so that a positive one is a higher binding energy. Its initial-state part is the change in the depth of the shell's Kohn–Sham level without a hole, and its final-state part is the rest, which is negative where the hole is better screened. Satellites, multiplets and vibrations are left out.", "method": "Plane-wave PAW DFT in VASP 6.6.1, in r²SCAN, HSE06 and PBEsol, all on that one structure, with a cutoff of 450 eV, real-space projectors, Gaussian smearing of 0.05 eV, the Γ point, and the Coulomb kernel cut off across the vacuum. The PAW files are O, In_d and H. Each energy is the difference of two self-consistent total energies, with and without the hole (ΔSCF). The hole is spherical and has no spin, and the rest of the core is frozen. The runs have no spin. The electron leaves the slab. Our own classical correction turns the thin slab, with a hole in every cell, into a thick solid with one hole. It treats the hole as a charge in a layered dielectric (after Komsa and Pasquarello, Phys. Rev. Lett. 110, 095505, 2013), whose permittivity is the slab's own answer to a field in r²SCAN. With a hole the bands' fillings are held, with few or no empty bands, so VASP's warnings of too few bands and of their order are expected. The energy is minimised until a step gains under 3 meV, or for at most 16 steps (twice, if those still gain over 30), in PBEsol from the ground state's orbitals, and then in each other functional from the last one's. That aims at the state which grows out of the ground state, though where the hole pulls an empty level down, electrons can drift into it. Charges are Bader's, from critic2, and count the hole's own. They're only a rough guide to a shift, since a hole makes its atom's basin swell, and the border between two atoms of one element moves easily. So a species' gain of Bader electrons overstates what the hole draws from the slab, most of all where its atom is bonded to the surface. A bond here is a distance within about 0.4 Å of the sum of two covalent radii.", "scale": "The calculation gives only differences, so each functional is made to match one measured line of each element, which no shift depends on: In 3d5/2 at 443.9 eV from the Fermi level in indium (as given by the X-Ray Data Booklet), with HSE06 made to match r²SCAN on InMe3 gas instead; O 1s at 539.9 eV in H2O gas (as given by Ozaki et al., 2016). ", "known_errors": "Our lab check was on OH, water and small molecules on oxides, half of them on TiO₂. r²SCAN missed 14 measured shifts between two lines of one element in one sample by 0.30 eV on average, or 11% of their mean size (HSE06 by 0.31 eV and PBEsol by 0.29 eV), and by 1.1 at most, and had the right sign in 14 of the 14 of 0.2 eV or more. It missed 4 distances between lines of unlike elements by 0.34 eV on average, or 0.16% (HSE06 by 0.26 eV and PBEsol by 0.53 eV), and by 0.5 at most. That met our own marks. It had no case like this one, with such a species on this sort of substrate, so these values' errors may be larger. The scale of In is set in a metallic crystal, and carries over to other materials less well. On such scales r²SCAN's binding energies of gases were off from measurements by -0.1 to +0.1 eV for Sn, -1.2 to -0.3 eV for Ti, -1.1 to -0.3 eV for Cr, +0.3 to +0.4 eV for Fe and +0.2 to +0.9 eV for Co (at most 0.3%), and no other element was tested. A distance between such a line and another element's has that error too, and shifts between like compounds should be surer. On the molecules by which we chose the PAW files, r²SCAN's shifts differed on average from those of all-electron PySCF, whose whole core relaxes, by 0.04 eV for In (2%; 3 molecules; 0.08 eV in the final-state part alone) and 0.03 eV for O (2%; 8 molecules; 0.05 eV in the final-state part alone). In tests on a few insulators and semiconductors, a line moved by 0.03 eV on average and 0.16 at most with the holes twice as far apart, at the same coverage (21 holes, in PBEsol); by 0.03 eV on average and 0.10 at most with a thicker slab (9 holes, in PBEsol); by 0.01 eV on average and 0.08 at most with a finer k-mesh (15 holes, in PBEsol); by 0.03 eV on average and 0.13 at most with a cutoff of 600 eV and exact projectors (9 holes, in r²SCAN). Between our thin slabs of one compound, the distance of the substrate's own lines from each other varies by up to about 0.4 eV (0.7 in SrTiO₃). No shift of a surface species from a free molecule was checked against measurements, and such a one also has the error of the face's vacuum level. The lines are for this coverage, and include the field of the species in the other cells. In three PBEsol tests outside metals, a quarter of the coverage moved a line by 0.14 to 0.37 eV, or 14 to 27% of the species' change to the vacuum level. A line also depends on its structure: bonds 0.02 Å shorter moved one molecule's Hf 4f by 0.22 eV.", "substrate": {"about": "Its own lines are of a hole on one atom near the clean slab's middle, which is only 4 Å under its outermost atoms, moved by their initial-state shifts to the mean of that element's atoms there.", "binding_energy_eV": {"In 3d5/2": {"r²SCAN": 448.24, "HSE06": 448.26, "PBEsol": 448.19}, "O 1s": {"r²SCAN": 533.87, "HSE06": 533.83, "PBEsol": 534.06}}, "standard_deviation_of_those_atoms'_levels_in_r²SCAN_eV": {"In": 0.26, "O": 0.22}, "electronic_permittivity_in_the_slab's_middle_in_r²SCAN": 4.4, "change_of_the_vacuum_level_from_the_clean_face's_in_r²SCAN_eV": 0.46}, "lines": [{"line": "In 3d5/2", "atom": "In1", "which_is": "In in HInO, bonded to O, and to 3 O of the surface", "atoms_like_it_with_itself": 1, "bond_lengths_ang": {"O": [1.98], "surface O": [2.09, 2.11, 2.19]}, "height_over_the_clean_face's_outermost_heavy_atom_ang": 0.9, "binding_energy_eV": {"r²SCAN": 449.37, "HSE06": 449.46, "PBEsol": 449.28}, "shifts": [{"from": "the substrate's own line", "eV": {"r²SCAN": 1.13, "HSE06": 1.2, "PBEsol": 1.09}, "initial-state_part_in_r²SCAN_eV": 0.9, "final-state_part_in_r²SCAN_eV": 0.23}, {"from": "free InMe3's In bonded to 3 C", "eV": {"r²SCAN": -1.12, "HSE06": -1.04, "PBEsol": -1.23}, "initial-state_part_in_r²SCAN_eV": 0.03, "final-state_part_in_r²SCAN_eV": -1.15}], "in_r²SCAN": {"bader_charge_without_and_with_the_hole_e": [1.8, 2.2], "species'_gain_of_bader_electrons_with_the_hole": 0.48, "correction_for_the_hole's_images_already_included_eV": 1.91}}, {"line": "O 1s", "atom": "O2", "which_is": "O in HInO, bonded to H and In", "atoms_like_it_with_itself": 1, "bond_lengths_ang": {"H": [0.96], "In": [1.98]}, "height_over_the_clean_face's_outermost_heavy_atom_ang": 2.8, "binding_energy_eV": {"r²SCAN": 535.92, "HSE06": 535.95, "PBEsol": 535.94}, "shifts": [{"from": "the substrate's own line", "eV": {"r²SCAN": 2.05, "HSE06": 2.12, "PBEsol": 1.89}, "initial-state_part_in_r²SCAN_eV": 0.49, "final-state_part_in_r²SCAN_eV": 1.56}, {"from": "free H2O's O bonded to 2 H", "eV": {"r²SCAN": -3.98, "HSE06": -3.95, "PBEsol": -3.96}, "initial-state_part_in_r²SCAN_eV": -0.88, "final-state_part_in_r²SCAN_eV": -3.1}], "in_r²SCAN": {"bader_charge_without_and_with_the_hole_e": [-1.18, -0.71], "species'_gain_of_bader_electrons_with_the_hole": 0.36, "correction_for_the_hole's_images_already_included_eV": 2.15}}, {"line": "O 1s", "atom": "O3", "which_is": "surface O bonded to 3 In, and to In of the species", "atoms_like_it_with_itself": 2, "bond_lengths_ang": {"In": [2.27, 2.28, 2.3], "species In": [2.11]}, "height_over_the_clean_face's_outermost_heavy_atom_ang": -0.3, "binding_energy_eV": {"r²SCAN": 534.19, "HSE06": 534.16, "PBEsol": 534.35}, "shifts": [{"from": "the substrate's own line", "eV": {"r²SCAN": 0.32, "HSE06": 0.33, "PBEsol": 0.3}, "initial-state_part_in_r²SCAN_eV": 0.34, "final-state_part_in_r²SCAN_eV": -0.02}], "in_r²SCAN": {"bader_charge_without_and_with_the_hole_e": [-1.28, -0.81], "range_of_the_like_atoms'_initial-state_shifts_from_this_one_eV": [0.0, 0.09], "correction_for_the_hole's_images_already_included_eV": 1.8}}, {"line": "In 3d5/2", "atom": "In4", "which_is": "surface In bonded to 5 O", "atoms_like_it_with_itself": 1, "bond_lengths_ang": {"O": [2.1, 2.11, 2.17, 2.21, 2.22]}, "height_over_the_clean_face's_outermost_heavy_atom_ang": -1.6, "binding_energy_eV": {"r²SCAN": 448.73, "HSE06": 448.79, "PBEsol": 448.66}, "shifts": [{"from": "the substrate's own line", "eV": {"r²SCAN": 0.49, "HSE06": 0.53, "PBEsol": 0.47}, "initial-state_part_in_r²SCAN_eV": 0.44, "final-state_part_in_r²SCAN_eV": 0.05}], "in_r²SCAN": {"bader_charge_without_and_with_the_hole_e": [1.88, 2.29], "correction_for_the_hole's_images_already_included_eV": 1.69}}, {"line": "O 1s", "atom": "O5", "which_is": "surface O bonded to 2 In, and to In of the species", "atoms_like_it_with_itself": 1, "bond_lengths_ang": {"In": [2.15, 2.21], "species In": [2.09]}, "height_over_the_clean_face's_outermost_heavy_atom_ang": 0.0, "binding_energy_eV": {"r²SCAN": 534.0, "HSE06": 533.98, "PBEsol": 534.17}, "shifts": [{"from": "the substrate's own line", "eV": {"r²SCAN": 0.13, "HSE06": 0.15, "PBEsol": 0.12}, "initial-state_part_in_r²SCAN_eV": 0.15, "final-state_part_in_r²SCAN_eV": -0.02}], "in_r²SCAN": {"bader_charge_without_and_with_the_hole_e": [-1.24, -0.79], "correction_for_the_hole's_images_already_included_eV": 1.82}}], "agreement_of_the_functionals": {"shifts_whose_sign_they_agree_on": 7, "shifts_whose_sign_they_disagree_on": 0, "their_mean_span": "0.10 eV, or 7% of the shifts' mean size"}, "clean_face's_top_atoms'_binding_energies_in_r²SCAN_eV": ["O bonded to H and 2 In, 0.0 Å deep: 535.39", "In bonded to 6 O, 1.2 Å deep: 448.66", "O bonded to H and 3 In, 0.3 Å deep: 536.43", "O bonded to 3 In, 0.8 Å deep: 533.67", "In bonded to 5 O, 1.3 Å deep: 448.44", "O bonded to 4 In, 2.2 Å deep: 533.57", "O bonded to 4 In, 1.9 Å deep: 534.00", "In bonded to 5 O, 1.7 Å deep: 448.78"], "structure": {"about": "In Å, with z along the outward normal. The atoms with lines are numbered, and the rest of the species and the slab's nearest atoms follow.", "cell_ang": [[14.324, 0.0, 0.0], [-7.162, 12.405, 0.0], [0.0, 0.0, 24.0]], "atoms": ["In1 0.00 0.00 0.00", "O2 -0.35 -0.32 1.92", "O3 -1.27 1.13 -1.25", "In4 4.05 2.28 -2.56", "O5 1.61 0.93 -0.94", "H 0.41 -0.11 2.46", "O 4.17 4.14 -1.59", "O 5.87 1.50 -1.84", "In 2.09 -0.76 -2.18", "O 4.37 2.27 -4.71", "O 0.13 -1.68 -1.39", "O 3.76 0.16 -3.10", "In 0.44 2.17 -2.35", "O 2.13 3.17 -3.25", "In -1.42 -0.65 -2.65", "In -2.99 2.40 -2.11", "O -3.19 0.55 -3.21", "O 0.47 0.28 -3.42", "O -1.19 3.19 -3.29", "In 5.86 -0.44 -2.66", "In 2.50 3.14 -5.44", "In 2.35 5.19 -2.14", "In 4.03 0.22 -5.32", "O 0.50 4.21 -1.22", "O 3.52 -2.03 -0.96", "H 0.39 4.20 -0.26", "O -4.77 1.74 -0.93", "O -2.92 -1.98 -1.91"]}, "run_times": ["the ground state of a slab in VASP, in PBEsol and then r²SCAN and then HSE06, with its answer to a field (139 atoms): 5,106 s on 16 vCPUs (AMD EPYC).", "a core hole of a slab in VASP, in PBEsol and then r²SCAN and then HSE06, 5 runs (139 atoms): 2,801 to 3,236 s each on 16 vCPUs (AMD EPYC)."]}